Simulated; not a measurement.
{"formula": "RaVOF4", "space_group": "Fdd2", "property": "magnetic ground state among collinear orders", "method": {"name": "r²SCAN+U (U = 1 eV on V)", "program": "dft", "known_error": "On oxides and halides with a U in our tests, it told rightly whether a magnet has a net moment or is an antiferromagnet in 158 of 184, missed measured ordered moments by 0.3 μB on average, and gave an order to 10 of 11 that really have none."}, "notes": ["The moments are spins alone, and a site's is that within a sphere whose radius is about 0.4 of its atom's shortest bond.", "The values with spin–orbit coupling rest on a further run, with no atom moved and the spins started along c. All the others leave it out.", "Nearly all the compounds of Ra from which the hull is built are copies of like elements' compounds, so a missing competing phase is likelier than usual.", "In our tests on five chlorides and bromides, the gap in r²SCAN with a U was up to 1.5 eV too narrow. We have tested no fluoride, whose gap may be several eV too narrow.", "A U can give moments to a compound with one d electron that really has none, as it does the metal SrVO₃, and VO₂, whose ions really pair."], "caution": "Some of these results are doubtful; see the notes after them.", "values": {"magnetic_order": "ferromagnetic", "kind_of_order_is_decided_in_this_method": false, "net_moment_μB_per_formula_unit": 1.0, "magnetisation_T": 0.11, "site_moments_μB": {"V": 0.73, "O": -0.11}, "with_spin_orbit": {"sizes_of_spin_moments_μB": {"V": 0.73}, "net_spin_moment_μB_per_formula_unit": 1.0}, "without_it_on_the_same_k_points": {"sizes_of_spin_moments_μB": {"V": 0.73}, "net_spin_moment_μB_per_formula_unit": 1.0}, "list_of_orders": [{"order": "spins opposed in none of the V–V pairs at 3.83 Å and all at 5.74 Å", "energy_meV_per_magnetic_atom": -0.1}, {"order": "parallel spins", "energy_meV_per_magnetic_atom": 0}, {"order": "spins opposed in 1/4 of the V–V pairs at 3.83 Å and half at 5.74 Å", "energy_meV_per_magnetic_atom": 0.1}, {"order": "spins opposed in half of the V–V pairs at 3.83 Å and none at 5.74 Å", "energy_meV_per_magnetic_atom": 0.2}, {"order": "spins opposed in all of the V–V pairs at 3.83 Å and all at 5.74 Å", "energy_meV_per_magnetic_atom": 0.4}]}, "structure": {"cell": {"a": 7.987, "b": 28.087, "c": 7.503}, "sites": [["Ra", "16b", 0.0114, 0.1957, 0], ["V", "16b", -0.003, 0.1726, 0.5077], ["O", "16b", 0.0958, 0.4548, 0.8163], ["F", "16b", 0.0231, 0.1209, 0.6849], ["F", "16b", 0.0974, 0.2841, 0.8388], ["F", "16b", 0.0835, 0.1374, 0.3121], ["F", "16b", 0.0858, 0.0503, 0.9201]], "relaxed_in": "r²SCAN+U (U = 1 eV on V)", "starting_structure": "a guess, made by putting other elements into another crystal's structure, with its cell estimated from like compounds, by learned potentials and a fit to DFT's volumes"}, "ground_state": {"method": "r²SCAN+U", "program": "dft", "energy_above_hull_meV_per_atom": 0}, "notes_on_the_results": {"notes": ["By their coarse meshes of k-points, the list's energies can be several meV off.", "The lowest orders that were compared lie within 1 meV per magnetic atom of each other, so in this method the crystal would order only below about 10 K, if at all, unless other pairs of spins couple more strongly.", "The magnetic order is undecided, since the lowest states are too close to rank with confidence. One of them has opposed spins and no net moment, and the values are for another.", "No state is clearly lower than this one, of those found from 11 collinear starts. The list's distances and energies, per V, are from rougher runs with fewer k-points, on the structure relaxed from parallel spins. With the full k-points, and relaxed only where that promised a gain, the best other state lies 0.1 meV per V lower. That is so slight that parallel spins are shown by convention. In the rougher runs, an opposed order at +0.4 meV per V has a gap in r²SCAN+U that is 0.13 eV wider than parallel spins'. The list leaves out further states, from +0.2 up.", "The electrons with a U may settle in several states, and this is the lowest that a search found in this cell."]}}